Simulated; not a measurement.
{"formula": "Mn3FeRh12", "space_group": "P4/mmm", "property": "Bader charges", "method": {"name": "r²SCAN, with Bader's analysis of the density", "program": "our DFT code", "known_error": "In our tests on over 100 crystals, our DFT code's and VASP's mean charges of an element differed by 0.01 e in the median, and by about 0.3 e at most, in perchlorates, where our DFT code's match a calculation with all the electrons."}, "notes": ["Sites are numbered by element in the order of the structure's list, and are given only where an element's atoms differ by 0.05 e or more.", "A Bader charge is not an oxidation state: in a salt it's usually smaller, and in an alloy it also counts how the atoms share the space.", "Our own script averages the atoms' charges, and gives any maximum of the density on a bond between two like atoms of a non-metal or metalloid to those atoms.", "Electrons between the atoms, as in an electride, count as an atom's unless the density has a maximum there.", "The remaining notes are on the crystal's structure and ground state.", "r²SCAN puts the magnetic metals Cr, Fe and Co too low in energy beside many of their compounds, so one that has been made can seem unstable, most of all where that element is among its competing phases.", "r²SCAN can give a metal moments that are too large, or that the real one lacks, and can choose the wrong order."], "values": {"mean_charges_e": {"Mn": 0.92, "Fe": 0.79, "Rh": -0.3}, "charges_of_unlike_sites_e": {"Rh1": -0.31, "Rh2": -0.24, "Rh3": -0.31, "Rh4": -0.31, "Rh5": -0.29}, "mean_basin_volumes_Å3": {"Mn": 9.8, "Fe": 9.8, "Rh": 14.9}}, "structure": {"cell": {"a": 3.788, "c": 15.225}, "sites": [["Mn", "1a", 0, 0, 0], ["Mn", "2g", 0, 0, 0.251], ["Fe", "1b", 0, 0, 0.5], ["Rh", "1c", 0.5, 0.5, 0], ["Rh", "1d", 0.5, 0.5, 0.5], ["Rh", "2h", 0.5, 0.5, 0.251], ["Rh", "4i", 0, 0.5, 0.1256], ["Rh", "4i", 0, 0.5, 0.3771]], "relaxed_in": "r²SCAN", "starting_structure": "a calculated one from the Alexandria database"}, "ground_state": {"method": "r²SCAN", "program": "our DFT code", "energy_above_hull_meV_per_atom": 18, "magnetic_order": "ferrimagnetic"}, "run_times": {"this_property": ["Our DFT code, r²SCAN single point with Bader charges (16 atoms, 972 k-points, spin-polarised): 3.1 min on 16 vCPUs (Intel Xeon)."]}}